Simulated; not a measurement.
{"formula": "CoAuS2", "space_group": "R-3m", "property": "band gap", "method": {"name": "HSE06, without phonons or spin–orbit coupling, but for the values that name the coupling", "program": "dft", "known_error": "In our tests on eight compounds of Cr, Fe, Co or Ni without moments, HSE06's gap was always wider than the measured one, by 0.5 to 2.3 eV, about as much as it lay above plain r²SCAN's."}, "notes": ["If this gap lies between the filled and the empty d levels of Co, HSE06 may overstate it, since in pyrite it sets such levels over 1 eV farther apart than GW does (Zhang and Jiang, 2021, Front. Chem. 9, 747972).", "HSE06's band edges were sought on its k-mesh, at points where the ground state's bands lie at or near their edges, and where its own levels pointed to a narrower gap. So a place that symmetry doesn't fix is usually taken from those bands, and is only rough.", "The change that spin–orbit coupling makes to the gap is from HSE06 made self-consistent with it.", "Coordinates of k are in the reciprocal axes of the conventional cell."], "values": {"band_gap_eV": 1.29, "gap_type": "indirect", "valence_top_at": "zone-boundary point k = (0, 0, 1.5)", "conduction_bottom_at": "near k = (0, 0.33, 0.87)", "least_direct_gap_eV": 2.7, "least_direct_gap_at": "near k = (0, 0.25, 1.25)", "band_gap_with_spin_orbit_eV": 1.19, "least_direct_gap_with_spin_orbit_eV": 2.69}, "structure": {"cell": {"a": 3.358, "c": 20.705}, "sites": [["Co", "3a", 0, 0, 0], ["Au", "3b", 0, 0, 0.5], ["S", "6c", 0, 0, 0.3883]], "relaxed_in": "r²SCAN", "starting_structure": "a calculated one from the Open Quantum Materials Database"}, "ground_state": {"method": "r²SCAN", "program": "dft", "energy_above_hull_meV_per_atom": 0, "band_gap_eV": 0.57, "band_gap_with_spin_orbit_eV": 0.47, "magnetic_order": "none"}, "run_times": {"this_property": ["HSE06 single point with band energies, 2 runs (4 atoms): 8 s (50 k-points, bands at 2 k-points) and 20 s (256 k-points, bands at 3 k-points) on 16 vCPUs (AMD EPYC).", "HSE06+SOC single point with band energies (4 atoms, 50 k-points, bands at 2 k-points): 25 s on 16 vCPUs (AMD EPYC).", "Together these used 14 vCPU-minutes."]}}